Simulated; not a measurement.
{"material": "Ni(001) on YAlO₃(001) (orthorhombic perovskite structure)", "family": "metal films on oxides and halides", "design": {"metal": "Ni(001)", "substrate": "YAlO3(001)"}, "interface": "Ni(001) on YAlO₃(001) (orthorhombic perovskite structure)", "metal_structure": "fcc", "model": "A clean film on a clean face, at 0 K. It is strained to a common cell with at least six of its atoms to a layer, and never to a smaller one or a multiple of that, even where the two lattices match, so it usually meets the face at many different sites. The work of adhesion is the work to part them, or twice the metal's surface energy if that is less. The contact angle follows from it by the Young–Dupré equation.", "method": "r²SCAN+rVV10 with PAW at 450 eV, in the DFT code. The learned potential PET-MAD searched for the face's reconstruction and the film's placing, and DFT relaxed the lowest that it found, with the ceramic's lower half held and the film's outer layers rigid. There is no dipole correction. Each material's crystal and surface energy, and an insulator's band edges, were calculated once beforehand, and aren't among this design's timed runs.", "check_against_measurements": {"summary": "The work of adhesion was compared with published wetting, mostly read at second hand (Harding 1970, Ogino 1973, Li 1992, Gladkikh 2015, and others). Nearly all is of liquid drops, whose works were divided by 0.78, the median ratio of the liquids' measured tensions to the calculated surface energies. On 46 pairs, changes were 0.73 J/m² off, against 0.84 for predicting none, but changes of substrate alone were no better than predicting none, and Fe, Co and Ni on silica came out about 1 J/m² too low. So the least change is supported only for a change of metal. A single contact angle, fitted to all pairs, does better, at 0.60. Pairs that reacted in the laboratory were left out, though some are allowed here, such as Ti on MgO. The angle was not scored, and the height and the barrier are unchecked. Three pairs that were found later, on Y₂O₃ and BaTiO₃, were missed by 0.4 to 0.6 J/m², and leave those figures nearly as they are. Only 16 of the listed crystals were compared, so the rest are unchecked, as are films of Sb, Bi and compounds.", "properties": {"work of adhesion": {"bar": "missed, with an error in a change of 0.73 J/m² where at most 0.45 was allowed, and 73% of signs right where 80% were needed", "least_change_taken_as_resolved": "0.8 J/m²"}}, "failed": {"a work of adhesion's change between two substrates": "an error in a change of 0.68 J/m², against a bar of 0.45 and 0.60 for predicting no change"}}, "warnings": ["The pair was screened for reactions by a potential with no spin, which can miss this metal's."], "work_of_adhesion_J_per_m2": 1.77, "work_to_part_J_per_m2": 1.77, "work_to_part_before_sides_relax_J_per_m2": 2.28, "work_to_part_by_PET_MAD_J_per_m2": 1.35, "given_back_as_sides_relax_J_per_m2": {"film": 0.2, "ceramic": 0.31}, "contact_angle_degrees": 113, "metal_surface_energy_J_per_m2": 2.91, "ceramic_surface_energy_mean_of_both_faces_J_per_m2": 2.05, "first_layer_above_highest_ceramic_atom_angstrom": 1.64, "first_layer_to_nearest_ceramic_atom": {"Ni–O": {"least_angstrom": 1.9, "mean_angstrom": 2.39, "film_atoms": 13, "film_atoms_near_the_least": 8, "near_means_within_angstrom": 0.35}, "Ni–Y": {"least_angstrom": 2.69, "mean_angstrom": 3.16, "film_atoms": 13, "film_atoms_near_the_least": 4, "near_means_within_angstrom": 0.35}, "Ni–Al": {"least_angstrom": 2.74, "mean_angstrom": 3.28, "film_atoms": 13, "film_atoms_near_the_least": 4, "near_means_within_angstrom": 0.35}}, "in_the_top_angstrom_of_a_cell_of_the_bare_face": "3 O, 2 Y and 2 Al", "area_angstrom2": 78.2, "film_principal_strains": [0.051, -0.0474], "angle_as_laid_between_film_shortest_in_plane_bond_and_face_shortest_repeat_degrees": 29.0, "k_mesh": [5, 2, 1], "electron_barrier_with_HSE06_edges_eV": 3.37, "ceramic_HSE06_gap_on_its_mesh_eV": 7.38, "barrier_range_over_the_middle_atoms_eV": 0.56, "barrier_definition": "The bulk's HSE06 conduction edge, lined up on the electrostatic potential at the slab's middle atoms, less the slab's r²SCAN+rVV10 Fermi level. The range is the span of those atoms' line-ups. That span is between single sites of a thin, relaxed slab, and isn't the mean's error. In 173 test designs the innermost atoms alone moved the mean by at most about 0.25 eV.", "bulk_HSE06_and_r2SCAN_edges_seconds_on_16_CPUs": 37, "crystals": ["YAlO₃ is indexed in Pnma, with a = 5.310 Å, b = 7.362 Å, c = 5.168 Å, as DFT relaxed it. It started from the Materials Project's entry mp-3792, which PET-MAD relaxed first."], "structure_relaxed_by_PET_MAD": {"cell_angstrom": [[5.31, 0.0, 0.0], [0.0, 14.724, 0.0], [0.0, 0.0, 27.467]], "elements": ["O", "O", "O", "O", "O", "O", "Y", "Y", "Al", "Al", "Al", "Al", "Y", "Y", "O", "O", "O", "O", "O", "O", "O", "O", "O", "O", "O", "O", "Y", "Y", "Al", "Al", "Al", "Al", "Y", "Y", "O", "O", "O", "O", "O", "O", "O", "O", "O", "O", "O", "O", "Y", "Y", "Al", "Al", "Al", "Al", "Y", "Y", "O", "O", "O", "O", "O", "O", "O", "O", "O", "O", "O", "O", "Y", "Y", "Al", "Al", "Al", "Al", "Y", "Y", "O", "O", "O", "O", "O", "O", "Ni", "Ni", "Ni", "Ni", "Ni", "Ni", "Ni", "Ni", "Ni", "Ni", "Ni", "Ni", "Ni", "Ni", "Ni", "Ni", "Ni", "Ni", "Ni", "Ni", "Ni", "Ni", "Ni", "Ni", "Ni", "Ni", "Ni", "Ni", "Ni", "Ni", "Ni", "Ni", "Ni", "Ni", "Ni", "Ni", "Ni", "Ni", "Ni", "Ni", "Ni", "Ni", "Ni", "Ni", "Ni", "Ni", "Ni", "Ni", "Ni", "Ni", "Ni", "Ni"], "positions_angstrom": [[4.372, 0.128, 5.5], [4.372, 7.49, 5.5], [4.372, 3.552, 5.5], [4.372, 10.914, 5.5], [2.663, 5.521, 6.019], [2.663, 12.883, 6.019], [0.112, 1.84, 6.329], [0.112, 9.202, 6.329], [2.821, 14.673, 6.464], [2.821, 7.311, 6.464], [2.821, 3.731, 6.464], [2.821, 11.093, 6.464], [5.104, 5.521, 6.278], [5.104, 12.883, 6.278], [2.458, 1.84, 6.543], [2.458, 9.202, 6.543], [1.14, 3.955, 7.418], [1.14, 11.317, 7.418], [1.14, 7.088, 7.418], [1.14, 14.45, 7.418], [3.743, 7.078, 8.01], [3.743, 14.44, 8.01], [3.744, 3.965, 8.01], [3.744, 11.327, 8.01], [5.176, 1.84, 8.546], [5.176, 9.202, 8.546], [2.369, 5.521, 8.914], [2.369, 12.883, 8.914], [0.015, 14.723, 8.976], [0.015, 7.361, 8.976], [0.015, 3.682, 8.976], [0.015, 11.044, 8.976], [2.898, 1.84, 9.026], [2.898, 9.202, 9.026], [0.138, 5.521, 9.398], [0.138, 12.884, 9.398], [1.557, 3.358, 10.051], [1.557, 10.72, 10.051], [1.557, 0.323, 10.051], [1.557, 7.685, 10.051], [4.228, 0.315, 10.544], [4.21, 7.692, 10.542], [4.216, 3.348, 10.54], [4.225, 10.731, 10.554], [2.801, 5.518, 11.16], [2.79, 12.886, 11.168], [0.272, 1.853, 11.509], [0.265, 9.186, 11.51], [2.661, 14.728, 11.588], [2.647, 7.351, 11.605], [2.654, 3.69, 11.595], [2.653, 11.042, 11.591], [5.04, 5.52, 11.61], [5.034, 12.897, 11.594], [2.525, 1.834, 12.011], [2.516, 9.211, 12.026], [1.065, 3.961, 12.558], [1.083, 11.403, 12.639], [1.048, 7.069, 12.555], [1.094, 14.384, 12.643], [3.757, 7.051, 13.195], [3.752, 14.446, 13.161], [3.771, 3.964, 13.195], [3.722, 11.338, 13.19], [5.171, 1.816, 13.822], [5.135, 9.234, 13.784], [2.527, 5.512, 14.41], [2.422, 12.905, 14.221], [0.051, 14.709, 14.145], [0.069, 7.363, 14.098], [0.101, 3.676, 14.099], [0.016, 11.088, 14.113], [2.902, 1.83, 14.233], [2.869, 9.239, 14.269], [0.156, 5.497, 14.596], [-0.085, 12.91, 14.651], [1.64, 3.41, 15.029], [1.496, 10.889, 15.201], [1.657, 0.142, 15.168], [1.621, 7.622, 14.996], [5.563, 5.379, 16.553], [3.879, 3.776, 16.825], [7.034, 2.854, 16.807], [6.739, 8.142, 16.775], [4.461, 7.426, 16.752], [7.958, 5.981, 16.999], [5.494, 10.51, 16.72], [8.732, 9.509, 16.961], [6.257, 14.108, 16.821], [4.363, 12.778, 16.52], [7.569, 11.698, 16.776], [4.998, 16.34, 16.822], [8.407, 15.028, 16.69], [7.489, 4.369, 18.557], [5.446, 3.283, 18.521], [3.405, 2.106, 18.487], [8.305, 7.793, 18.579], [6.247, 6.631, 18.535], [4.266, 5.488, 18.549], [7.098, 10.052, 18.538], [5.097, 8.901, 18.518], [7.969, 13.376, 18.444], [5.889, 12.349, 18.464], [3.878, 11.219, 18.483], [6.684, 15.747, 18.489], [4.63, 14.577, 18.471], [5.874, 4.949, 20.234], [3.832, 3.817, 20.234], [7.1, 2.684, 20.234], [6.691, 8.347, 20.234], [4.649, 7.214, 20.234], [7.917, 6.082, 20.234], [5.466, 10.612, 20.234], [8.734, 9.48, 20.234], [6.283, 14.01, 20.234], [4.24, 12.878, 20.234], [7.508, 11.745, 20.234], [5.057, 16.276, 20.234], [8.325, 15.143, 20.234], [7.508, 4.383, 21.967], [5.466, 3.25, 21.967], [3.423, 2.118, 21.967], [8.325, 7.781, 21.967], [6.283, 6.648, 21.967], [4.24, 5.516, 21.967], [7.1, 10.046, 21.967], [5.057, 8.913, 21.967], [7.917, 13.444, 21.967], [5.874, 12.311, 21.967], [3.832, 11.179, 21.967], [6.691, 15.709, 21.967], [4.649, 14.576, 21.967]]}, "structure_relaxed_by_DFT": {"cell_angstrom": [[5.31, 0.0, 0.0], [0.0, 14.724, 0.0], [0.0, 0.0, 27.467]], "elements": ["O", "O", "O", "O", "O", "O", "Y", "Y", "Al", "Al", "Al", "Al", "Y", "Y", "O", "O", "O", "O", "O", "O", "O", "O", "O", "O", "O", "O", "Y", "Y", "Al", "Al", "Al", "Al", "Y", "Y", "O", "O", "O", "O", "O", "O", "O", "O", "O", "O", "O", "O", "Y", "Y", "Al", "Al", "Al", "Al", "Y", "Y", "O", "O", "O", "O", "O", "O", "O", "O", "O", "O", "O", "O", "Y", "Y", "Al", "Al", "Al", "Al", "Y", "Y", "O", "O", "O", "O", "O", "O", "Ni", "Ni", "Ni", "Ni", "Ni", "Ni", "Ni", "Ni", "Ni", "Ni", "Ni", "Ni", "Ni", "Ni", "Ni", "Ni", "Ni", "Ni", "Ni", "Ni", "Ni", "Ni", "Ni", "Ni", "Ni", "Ni", "Ni", "Ni", "Ni", "Ni", "Ni", "Ni", "Ni", "Ni", "Ni", "Ni", "Ni", "Ni", "Ni", "Ni", "Ni", "Ni", "Ni", "Ni", "Ni", "Ni", "Ni", "Ni", "Ni", "Ni", "Ni", "Ni"], "positions_angstrom": [[4.372, 0.128, 5.5], [4.372, 7.49, 5.5], [4.372, 3.552, 5.5], [4.372, 10.914, 5.5], [2.663, 5.521, 6.019], [2.663, 12.883, 6.019], [0.112, 1.84, 6.329], [0.112, 9.202, 6.329], [2.821, 14.673, 6.464], [2.821, 7.311, 6.464], [2.821, 3.731, 6.464], [2.821, 11.093, 6.464], [5.104, 5.521, 6.278], [5.104, 12.883, 6.278], [2.458, 1.84, 6.543], [2.458, 9.202, 6.543], [1.14, 3.955, 7.418], [1.14, 11.317, 7.418], [1.14, 7.088, 7.418], [1.14, 14.45, 7.418], [3.743, 7.078, 8.01], [3.743, 14.44, 8.01], [3.744, 3.965, 8.01], [3.744, 11.327, 8.01], [5.176, 1.84, 8.546], [5.176, 9.202, 8.546], [2.369, 5.521, 8.914], [2.369, 12.883, 8.914], [0.015, 14.723, 8.976], [0.015, 7.361, 8.976], [0.015, 3.682, 8.976], [0.015, 11.044, 8.976], [2.898, 1.84, 9.026], [2.898, 9.202, 9.026], [0.138, 5.521, 9.398], [0.138, 12.884, 9.398], [1.557, 3.358, 10.051], [1.557, 10.72, 10.051], [1.557, 0.323, 10.051], [1.557, 7.685, 10.051], [4.225, 0.314, 10.53], [4.208, 7.696, 10.528], [4.214, 3.349, 10.524], [4.219, 10.731, 10.54], [2.8, 5.52, 11.146], [2.783, 12.887, 11.152], [0.276, 1.851, 11.504], [0.266, 9.19, 11.513], [2.661, 14.726, 11.584], [2.656, 7.356, 11.602], [2.659, 3.692, 11.586], [2.653, 11.046, 11.586], [5.037, 5.52, 11.613], [5.024, 12.902, 11.6], [2.54, 1.836, 11.989], [2.523, 9.214, 12.019], [1.066, 3.954, 12.525], [1.08, 11.399, 12.612], [1.056, 7.075, 12.528], [1.09, 14.401, 12.614], [3.766, 7.043, 13.176], [3.751, 14.438, 13.15], [3.773, 3.97, 13.177], [3.723, 11.359, 13.174], [5.17, 1.821, 13.802], [5.12, 9.23, 13.773], [2.521, 5.517, 14.379], [2.397, 12.902, 14.218], [0.07, 14.717, 14.117], [0.096, 7.356, 14.059], [0.119, 3.684, 14.059], [0.025, 11.092, 14.08], [2.909, 1.832, 14.202], [2.855, 9.256, 14.264], [0.179, 5.501, 14.551], [-0.044, 12.922, 14.63], [1.65, 3.418, 14.986], [1.48, 10.881, 15.17], [1.677, 0.152, 15.132], [1.627, 7.622, 14.975], [5.633, 5.285, 16.55], [3.865, 3.785, 16.902], [7.018, 2.863, 16.804], [6.746, 8.169, 16.794], [4.528, 7.326, 16.911], [7.945, 5.992, 17.024], [5.493, 10.49, 16.744], [8.757, 9.473, 16.997], [6.244, 14.093, 16.829], [4.343, 12.754, 16.561], [7.595, 11.67, 16.798], [4.998, 16.316, 16.868], [8.401, 15.03, 16.706], [7.496, 4.365, 18.58], [5.458, 3.259, 18.55], [3.395, 2.1, 18.526], [8.307, 7.794, 18.606], [6.267, 6.621, 18.566], [4.277, 5.475, 18.577], [7.102, 10.034, 18.555], [5.106, 8.891, 18.568], [7.966, 13.378, 18.478], [5.895, 12.329, 18.491], [3.879, 11.198, 18.533], [6.685, 15.73, 18.512], [4.633, 14.571, 18.51], [5.878, 4.94, 20.293], [3.836, 3.808, 20.293], [7.104, 2.675, 20.293], [6.696, 8.338, 20.293], [4.653, 7.206, 20.293], [7.921, 6.073, 20.293], [5.47, 10.603, 20.293], [8.738, 9.471, 20.293], [6.287, 14.001, 20.293], [4.244, 12.869, 20.293], [7.512, 11.736, 20.293], [5.062, 16.267, 20.293], [8.329, 15.134, 20.293], [7.512, 4.374, 22.026], [5.47, 3.241, 22.026], [3.428, 2.109, 22.026], [8.33, 7.772, 22.026], [6.287, 6.639, 22.026], [4.244, 5.507, 22.026], [7.104, 10.037, 22.026], [5.062, 8.904, 22.026], [7.921, 13.435, 22.026], [5.878, 12.302, 22.026], [3.836, 11.17, 22.026], [6.696, 15.7, 22.026], [4.653, 14.568, 22.026]]}, "run_times": ["search of a film's placings with PET-MAD (132 atoms): 93 s on 16 vCPUs (AMD EPYC).", "r²SCAN+rVV10 relaxation of a slab (132 atoms): 953 s on 60 vCPUs (AMD EPYC).", "r²SCAN+rVV10 relaxation of a slab, 4 runs (52 to 80 atoms): 145 to 3,216 s each on 16 vCPUs (AMD EPYC, Intel Xeon).", "r²SCAN+rVV10 levels of a slab (132 atoms): 139 s on 60 vCPUs (AMD EPYC)."]}